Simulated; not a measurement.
{"formula": "La2RuRh3P4", "space_group": "P-4m2", "property": "relaxed structure and formation energy", "method": {"name": "r²SCAN", "program": "dft", "known_error": "On compounds other than oxides and halides in our tests, it missed measured formation enthalpies by 0.06 eV per atom and volumes by 1.6% on average. Its competing phases and elements may have used any of our builds. Put on one zero, their energies agreed within 0.13 meV per atom in nine of ten, but about one magnetic run in fifty ended in another state."}, "notes": ["A learned potential took the relaxation's first steps, and DFT finished it. No distortion of lower symmetry was looked for, except any that an order of spins or orbitals brings, so the crystal may be unstable against one.", "The hull is built from a list of measured and predicted phases of these elements, in the same method. Most of those were relaxed by a learned potential and then loosely by DFT, which in a few left the potential's cell as it was.", "In our tests the cohesive energies of 22 transition metals missed by 0.4 eV per atom on average, and a compound carries its elements' errors in proportion.", "The states at the Fermi level are averaged over about 0.1 eV.", "A label such as Rh1 counts that element's sites, in the structure's order.", "Our list of phases has no other structure of this formula, so none was compared."], "structure": {"cell": {"a": 4.197, "c": 9.6}, "sites": [["La", "2g", 0, 0.5, 0.2611], ["Ru", "1a", 0, 0, 0], ["Rh", "1b", 0.5, 0.5, 0], ["Rh", "2g", 0, 0.5, 0.6101], ["P", "1c", 0.5, 0.5, 0.5], ["P", "1d", 0, 0, 0.5], ["P", "2g", 0, 0.5, 0.8695]], "relaxed_in": "r²SCAN", "before_relaxation": {"source": "a calculated one from the Alexandria database", "space_group": "P-4m2", "cell": {"a": 4.21, "c": 9.626}, "sites": [["La", "2g", 0, 0.5, 0.2607], ["Ru", "1a", 0, 0, 0], ["Rh", "1b", 0.5, 0.5, 0], ["Rh", "2g", 0, 0.5, 0.612], ["P", "1c", 0.5, 0.5, 0.5], ["P", "1d", 0, 0, 0.5], ["P", "2g", 0, 0.5, 0.8684]]}}, "values": {"formation_energy_eV_per_atom": -1.211, "energy_above_hull_meV_per_atom": 5, "cohesive_energy_eV_per_atom": 5.61, "band_gap_eV": 0.0, "states_at_fermi_level_per_eV_per_atom": 0.42, "unenhanced_sommerfeld_coefficient_mJ_per_K2_per_mol_of_atoms": 0.99, "density_g_per_cm3": 7.97, "volume_Å3_per_atom": 16.91, "magnetic_order": "none", "dimensions_of_bonding": 3, "is_polar": false, "nearest_neighbours_Å": {"Rh–P": 2.35, "Ru–P": 2.44, "La–P": 3.11}, "neighbours": {"La": "8 P (4 at 3.11 and 4 at 3.22 Å), 7 Rh (4 at 3.22, 2 at 3.27 and 1 at 3.35 Å) and 2 Ru at 3.27 Å [1 more P at 3.76 Å]", "Ru": "4 P at 2.44 Å, 4 Rh at 2.97 Å and 4 La at 3.27 Å [RuP₄ tetrahedron, angles 105 to 118°]", "Rh1": "4 P at 2.44 Å, 4 Ru at 2.97 Å and 4 La at 3.27 Å [RhP₄ tetrahedron, angles 105 to 118°]", "Rh2": "5 P (4 at 2.35 and 1 at 2.49 Å) and 5 La (4 at 3.22 and 1 at 3.35 Å) [distorted RhP₅ square pyramid]", "P1 and P2": "4 Rh at 2.35 Å and 4 La at 3.11 Å", "P3": "2 Ru at 2.44 Å, 3 Rh (2 at 2.44 and 1 at 2.49 Å) and 4 La at 3.22 Å"}, "shortest_distances_of_other_pairs_Å": {"Rh–Rh": 3.64}, "lowest_mixture_of_other_formulas": [{"formula": "Rh2P", "space_group": "Fm-3m", "share_of_atoms": 0.45, "formation_energy_eV_per_atom": -0.844, "structure_is_from": "the Materials Project"}, {"formula": "LaP", "space_group": "Fm-3m", "share_of_atoms": 0.3, "formation_energy_eV_per_atom": -1.823, "structure_is_from": "the Materials Project"}, {"formula": "LaRu2P2", "space_group": "I4/mmm", "share_of_atoms": 0.25, "formation_energy_eV_per_atom": -1.155, "structure_is_from": "the Materials Project"}], "energy_above_that_mixture_meV_per_atom": 5}, "notes_on_the_results": {"notes": ["Through its 8 P, La shares faces with 4 La and 5 Rh, edges with 4 La, 2 Ru and 2 Rh, and corners with 4 La, 4 Ru and 8 Rh. Through its 4 P, Ru shares edges with 4 La and 4 Rh, and corners with 8 La, 4 Ru (Ru–P–Ru 118°) and 4 Rh. Through its 4 P, Rh1 shares edges with 4 La and 4 Ru, and corners with 8 La and 8 Rh (Rh–P–Rh 118 to 121°). Through its 5 P, Rh2 shares faces with 5 La, edges with 4 Rh, and corners with 4 La, 2 Ru and 6 Rh (Rh–P–Rh 121 to 127°).", "The formation energy is relative to double hcp La, hcp Ru, fcc Rh and black P (measured enthalpies usually start from red P or else from white P, which lies higher).", "No lower state came from starting with parallel or opposed spins."]}, "run_times": {"relaxation_and_ground_state": ["The learned potential PET-MAD, first guess at the structure, which DFT may not use (10 atoms): 14 s on 4 vCPUs (AMD EPYC).", "r²SCAN single point, 10 runs: from 11 s (10 atoms, 196 k-points, light settings) to 50 s (20 atoms, 98 k-points, spin-polarised, light settings) on 4 vCPUs (AMD EPYC), summing to 4.0 min.", "r²SCAN single point (20 atoms, 128 k-points, spin-polarised, light settings): 21 s on 16 vCPUs (AMD EPYC).", "r²SCAN relaxation, 2 runs (10 atoms, 5 steps): 11 s (256 k-points) and 19 s (576 k-points) on 16 vCPUs (AMD EPYC).", "r²SCAN single point with band energies (10 atoms, 256 k-points, bands at 144 k-points): 12 s on 16 vCPUs (AMD EPYC).", "Together these used 34 vCPU-minutes."]}}